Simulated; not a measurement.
{"formula": "CaBO2(OH)", "space_group": "P2_1", "property": "electric field gradients and quadrupole couplings", "method": {"name": "r²SCAN", "program": "dft", "known_error": "In our tests on 74 crystals, 83 quadrupole couplings of various elements lay typically 10% from the measured ones, and within 25% four times in five, though small ones can be far off."}, "notes": ["The gradients are for atoms at rest. Vzz is the tensor's principal value of largest size. A coupling is the size of eQVzz/h, for the isotope's tabulated quadrupole moment Q (Stone, IAEA, INDC(NDS)-0833, 2021). A site's number counts its element's sites in the structure's order.", "Our tests had no ²H. Where water or a CH₃, NH₃ or NH₄ group turns, a measured coupling is an average, and can be far smaller.", "The remaining notes are on the crystal's structure and ground state.", "The gap in r²SCAN is typically 20 to 30% too narrow, by our tests."], "caution": "The crystal's structure or ground state is in some doubt; see the notes after the results.", "structure": {"cell": {"a": 3.545, "b": 5.418, "c": 6.703, "beta": 93.51}, "sites": [["Ca", "2a", 0.2532, 0, 0.1442], ["H", "2a", 0.4549, 0.1889, 0.5003], ["B", "2a", 0.2693, 0.0055, 0.725], ["O", "2a", 0.2324, 0.7807, 0.8085], ["O", "2a", 0.2361, 0.2187, 0.8293], ["O", "2a", 0.3748, 0.0197, 0.524]], "relaxed_in": "r²SCAN", "starting_structure": "a calculated one from the Materials Project"}, "values": {"sites": {"Ca": {"Vzz_1e21_V_per_m2": 2.58, "asymmetry": 0.17, "isotope": "43Ca", "quadrupole_coupling_size_MHz": 2.54, "highest_NQR_line_MHz": 0.543}, "H": {"Vzz_1e21_V_per_m2": 3.65, "asymmetry": 0.11, "isotope": "2H", "quadrupole_coupling_size_MHz": 0.252, "highest_NQR_line_MHz": 0.196}, "B": {"Vzz_1e21_V_per_m2": 2.64, "asymmetry": 0.44, "Vzz_axis": "at 89° to its shortest bond (to O)", "isotope": "11B", "quadrupole_coupling_size_MHz": 2.59, "highest_NQR_line_MHz": 1.34}, "O1": {"Vzz_1e21_V_per_m2": -5.87, "asymmetry": 0.67, "isotope": "17O", "quadrupole_coupling_size_MHz": 3.63, "highest_NQR_line_MHz": 1.02}, "O2": {"Vzz_1e21_V_per_m2": -5.96, "asymmetry": 0.68, "isotope": "17O", "quadrupole_coupling_size_MHz": 3.69, "highest_NQR_line_MHz": 1.03}, "O3": {"Vzz_1e21_V_per_m2": 10.8, "asymmetry": 0.63, "isotope": "17O", "quadrupole_coupling_size_MHz": 6.66, "highest_NQR_line_MHz": 1.87}}}, "ground_state": {"method": "r²SCAN", "program": "dft", "energy_above_hull_meV_per_atom": 8, "magnetic_order": "none"}, "notes_on_the_results": {"notes": ["By Löwdin's projections, B's p orbital along the axis of Vzz holds 0.55 electrons, and the two across it 0.63 each on average. These counts move charge from anions to cations, so they compare only between sites with like neighbours, and to about 0.03 electron. In our tests an imbalance of under 0.2 electron followed the gradient poorly.", "The remaining notes are on the crystal's structure and ground state.", "The crystal lies 8 meV per atom above another structure of this formula, one from the Materials Project in space group P2_1/c."]}, "run_times": {"this_property": ["r²SCAN single point with electric field gradients (12 atoms, 324 k-points): 42 s on 4 vCPUs (Intel Xeon).", "r²SCAN single point (12 atoms, 324 k-points): 58 s on 4 vCPUs (Intel Xeon).", "Together these used 6.7 vCPU-minutes."]}}